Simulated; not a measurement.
{"formula": "MgZn3S4", "space_group": "Pm", "property": "vacancy", "of": {"defect": "S vacancy", "site": ["S", "1b", 0.1301, 0.5, 0.1768], "charge": 0}, "method": {"name": "r²SCAN supercell, relaxed in a fixed cell", "program": "dft", "known_error": "In 25 pure metals the vacancy's energy was 0.3 eV from the measured one on average and up to 1.1 eV off, and five vacancies other than O's in compounds with a gap were 0.2 to 1.1 eV too low; no alloy or metallic compound was checked, and of magnetic compounds only two oxides, whose O vacancies were 0.3 and 0.9 eV too high."}, "notes": ["It is in a supercell of 64 atoms that repeats every 12.0 Å.", "In the compound the chemical potential of S is at most its element's, and wherever it is lower, the vacancy costs less by as much.", "Only the neutral defect was calculated, though in a crystal with a gap a charged one may cost less.", "An element's sites are numbered in the order in which the structure lists them.", "The remaining notes are on the crystal's structure and ground state.", "The gap in r²SCAN is typically 20 to 30% too narrow, by our tests."], "structure": {"cell": {"a": 6.308, "b": 3.856, "c": 6.694, "beta": 90.03}, "sites": [["Mg", "1a", 0, 0, 0], ["Zn", "1a", 0.4992, 0, 0.6632], ["Zn", "1b", 0.4993, 0.5, 0.17], ["Zn", "1b", 1, 0.5, 0.5004], ["S", "1a", 0.1276, 0, 0.6577], ["S", "1a", 0.6125, 0, 0.9988], ["S", "1b", 0.1301, 0.5, 0.1768], ["S", "1b", 0.6271, 0.5, 0.5006]], "relaxed_in": "r²SCAN", "starting_structure": "a calculated one from the Alexandria database"}, "values": {"formation_energy_with_its_atom_put_in_its_element_eV": 3.98, "the_same_with_no_atom_moved_eV": 4.66, "element_as": "orthorhombic S₈ (space group Fddd)", "change_of_net_moment_muB": 0.0}, "ground_state": {"method": "r²SCAN", "program": "dft", "energy_above_hull_meV_per_atom": 19, "magnetic_order": "none"}, "notes_on_the_results": {"notes": ["Of the sites that DFT relaxed, the cheapest is S3.", "Relaxing moves the nearest atoms: 2 Zn by 0.50 Å inwards on average; 2 Mg by 0.21 Å inwards. The distances that shorten by 0.4 Å or more, to under 3.6 Å, are 1 Zn–Zn from 3.85 to 2.93 Å and 4 Mg–Zn from 3.86 to 3.30 Å.", "The crystal's gap in r²SCAN is 2.94 eV, and the vacancy leaves no level deep in it, and no free electrons or holes. Its filled levels lie in the valence band or near it, so any electrons that it frees lie that low, which doesn't rule out a deep donor.", "A learned potential (PET-OMat) gave DFT its first guesses, and found no other low minimum by pushing the atoms around this vacancy. From the undistorted crystal, DFT reached the same energy. Also relaxed: S1 from its first guess, 0.12 eV higher (its largest move is Zn's 0.57 Å and its shortest new contact is Zn–Zn at 2.79 Å); S1 from the undistorted crystal, 0.19 eV higher (its largest move is Zn's 0.36 Å and its shortest new contact is Zn–Zn at 3.25 Å); S2 from its first guess, 0.20 eV higher (its largest move is Zn's 0.55 Å and its shortest new contact is Zn–Zn at 2.81 Å); S4 from a pushed guess, 0.22 eV higher; S4 from its first guess, 0.25 eV higher; S2 from the undistorted crystal, 0.31 eV higher."]}, "run_times": {"this_property": ["The learned potential PET-OMat, relaxations of a supercell with a vacancy (63 atoms, 4 defect positions): 59 s on 16 vCPUs (Intel Xeon).", "r²SCAN relaxation in a fixed cell, 12 runs (4 k-points): from 16 s (63 atoms, 7 steps) to 55 s (63 atoms, 6 steps) on 16 vCPUs, summing to 5.6 min.", "r²SCAN single point, 24 runs (63 atoms): from 21 s (4 k-points, spin-polarised) to 60 s (16 k-points) on 16 vCPUs (Intel Xeon), summing to 14 min.", "r²SCAN single point, 6 runs: from 10 s (8 atoms, 32 k-points) to 70 s (63 atoms, 4 k-points) on 4 vCPUs (Intel Xeon), summing to 5.1 min.", "Together these used 6.0 vCPU-hours.", "Its runs, timed or not, include those on the perfect crystal, but not any shared ones behind its element's energy."]}}